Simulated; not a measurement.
{"formula": "ZrNiGe", "space_group": "Pnma", "property": "Bader charges", "method": {"name": "r²SCAN, with Bader's analysis of the density", "program": "our DFT code", "known_error": "In our tests on over 100 crystals, our DFT code's and VASP's mean charges of an element differed by 0.01 e in the median, and by about 0.3 e at most, in perchlorates, where our DFT code's match a calculation with all the electrons."}, "notes": ["A Bader charge is not an oxidation state: in a salt it's usually smaller, and in an alloy it also counts how the atoms share the space.", "Our own script averages the atoms' charges, and gives any maximum of the density on a bond between two like atoms of a non-metal or metalloid to those atoms.", "Electrons between the atoms, as in an electride, count as an atom's unless the density has a maximum there."], "structure": {"cell": {"a": 6.56, "b": 3.879, "c": 7.328}, "sites": [["Zr", "4c", 0.0165, 0.25, 0.1914], ["Ni", "4c", 0.1395, 0.25, 0.5625], ["Ge", "4c", 0.2676, 0.25, 0.8873]], "relaxed_in": "r²SCAN", "starting_structure": "a calculated one from the Materials Project"}, "values": {"mean_charges_e": {"Zr": 1.55, "Ni": -0.5, "Ge": -1.05}, "mean_basin_volumes_Å3": {"Zr": 14.0, "Ni": 13.9, "Ge": 18.7}}, "ground_state": {"method": "r²SCAN", "program": "our DFT code", "energy_above_hull_meV_per_atom": 33, "magnetic_order": "none"}, "notes_on_the_results": {"notes": ["The remaining notes are on the crystal's structure and ground state.", "The crystal lies 33 meV per atom above another structure of this formula, one built by analogy with a form of ZrNiSn, in space group F-43m."]}, "run_times": {"this_property": ["Our DFT code, r²SCAN single point with Bader charges (12 atoms, 480 k-points): 38 s on 4 vCPUs (AMD EPYC)."]}}